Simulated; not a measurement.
{"formula": "GdNiAl2", "space_group": "Cmcm", "property": "plasma frequency and Fermi velocity", "method": {"name": "r²SCAN", "program": "The DFT code and BoltzTraP2 26.3.1", "known_error": "In our tests on 28 metals, its plasma frequencies missed the measured ones by 13% in the median and were mostly too high, most of all in the magnets Fe and FeSn, at 1.7 and 2.6 times the measured."}, "notes": ["BoltzTraP2 interpolated the bands from 630 irreducible k-points. The sums over the Fermi surface are at 300 K, without spin–orbit coupling. The plasma frequency is Drude's, unscreened. All electrons are taken to have one mean free path λ, which isn't calculated. Correlations that make electrons heavier are left out.", "These are the figures of the magnetic order that is given, and can change much with that order.", "The remaining notes are on the crystal's structure and ground state.", "r²SCAN can choose the wrong magnetic order in a metal."], "structure": {"cell": {"a": 4.054, "b": 10.357, "c": 6.866}, "sites": [["Gd", "4c", 0, 0.0569, 0.25], ["Ni", "4c", 0, 0.7834, 0.25], ["Al", "8f", 0, 0.3362, 0.056]], "relaxed_in": "r²SCAN", "starting_structure": "a calculated one from the Materials Project"}, "values": {"plasma_frequency_eV": 3.86, "rms_fermi_velocity_1e5_m_per_s": 4.7, "resistivity_times_mean_free_path_1e-16_ohm_m2": 17.4, "lowest_plasma_frequency_eV": 3.34, "highest_plasma_frequency_eV": 4.38, "resistivity_times_mean_free_path_along_best_axis_1e-16_ohm_m2": 13.6, "resistivity_times_mean_free_path_along_worst_axis_1e-16_ohm_m2": 22.3, "spin_polarisation_of_current_percent": -5}, "ground_state": {"method": "r²SCAN", "program": "dft", "energy_above_hull_meV_per_atom": 0, "magnetic_order": "ferromagnetic"}, "notes_on_the_results": {"notes": ["The plasma frequency is 4.38 eV along a, 3.78 along b and 3.34 along c, with a root mean square of 3.86.", "The resistivity times λ is 13.6 × 10⁻¹⁶ Ω m² along a, 18.4 along b and 22.3 along c, with a harmonic mean of 17.4.", "The mean plasma frequency is 2.66 eV for the majority spin and 2.79 eV for the minority spin, which add in squares. In these sums the two spins have 0.13 and 0.33 states per eV and atom, with root-mean-square velocities of 6.04 and 4.03 × 10⁵ m/s. With one relaxation time, the current's spin polarisation is 5%, in favour of the minority spin."]}, "run_times": {"this_property": ["r²SCAN single point with band energies, 6 runs (8 atoms, 640 k-points, spin-polarised): from 17 s (bands at 102 k-points) to 26 s (bands at 320 k-points) on 16 vCPUs (AMD EPYC), summing to 2.0 min.", "BoltzTraP2, band interpolation and Boltzmann transport, 3 runs (8 atoms, 11 bands): from 8 s (264 irreducible k-points) to 12 s (630 irreducible k-points) on 4 vCPUs (AMD EPYC), summing to 29 s.", "Together these used 34 vCPU-minutes."]}}